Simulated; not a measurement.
{"formula": "Cs3KAu6S5", "space_group": "P31m", "property": "spin–orbit splittings at the band edges", "method": {"name": "r²SCAN with spin–orbit coupling", "program": "dft", "known_error": "In our tests on 11 semiconductors with no atom heavier than tellurium, r²SCAN's split-off energies were typically 5% under the measured ones (in Carrier and Wei, arXiv:cond-mat/0403409), while its gaps are usually too narrow, and its spin splittings have had only one test against measurement (Sakano et al., arXiv:1205.3005)."}, "notes": ["The bands, and so the gap, were made self-consistent with spin–orbit coupling, with no atom moved.", "Coordinates of k are in the reciprocal axes of the conventional cell.", "The remaining notes are on the crystal's structure and ground state.", "The gap in r²SCAN+rVV10 is typically 20 to 30% too narrow, by our tests."], "caution": "The crystal's structure or ground state is in some doubt; see the notes after the results.", "values": {"r²SCAN_gap_without_the_coupling_eV": 2.48, "r²SCAN_gap_with_the_coupling_eV": 2.38, "valence_top_at": "M", "conduction_bottom_at": "near k = (0.66, −0.33, 0.03)", "valence_spin_splitting_meV": 0, "valence_spin_splitting_coefficient_α_eV_Å": 0.07, "conduction_spin_splitting_meV": 1}, "structure": {"cell": {"a": 10.306, "c": 4.987}, "sites": [["Cs", "3c", 0.4029, 0, 0], ["K", "1a", 0, 0, 0.2819], ["Au", "6d", 0.1698, 0.7239, 0.5199], ["S", "2b", "1/3", "2/3", 0.3017], ["S", "3c", 0.7711, 0, 0.7374]], "relaxed_in": "r²SCAN+rVV10", "starting_structure": "a calculated one, made by putting other elements into a structure from the Materials Project or the Crystallography Open Database and relaxing it with the learned potential PET-OMat"}, "ground_state": {"method": "r²SCAN+rVV10", "program": "dft", "energy_above_hull_meV_per_atom": 15, "magnetic_order": "none"}, "notes_on_the_results": {"notes": ["Without the coupling, neither edge is a threefold level that lies clear of the other bands, so no split-off energy is given.", "Spins at the valence edge: the band's two branches lie within 1 meV of each other. Near M they part by 2αk, with a linear coefficient α of 0.07 eV Å along [0 1 −3], 0.06 along [2 1 0], and next to nothing at right angles to both. The spins turn the opposite way to k as k goes round the point, in Dresselhaus's pattern. Their component along any one axis makes up at most 59% of their squared length, with each direction of k weighted by its splitting squared. The points that are equivalent to it, or nearly, have other axes, and over them all the share is 46%. Rashba's pattern makes up 7% of the spins' squared length, with the same weights.", "Spins at the conduction edge: the band's two branches lie within 1 meV of each other. The edge is a valley away from the k-points at which time reversal makes them meet, so it has no linear coefficient. Of such points the band comes nearest to the edge at M, 97 meV higher, near which its branches part by 2αk, with α of 0.12 eV Å roughly along [0 1 −3], 0.07 along [2 1 0], and next to nothing at right angles to both.", "The remaining notes are on the crystal's structure and ground state.", "The crystal's relaxation moved far from the starting structure."]}, "run_times": {"this_property": ["r²SCAN single point, 2 runs (15 atoms): 13 s (24 k-points) and 38 s (128 k-points) on 4 vCPUs (Intel Xeon).", "r²SCAN single point with band energies, 2 runs (15 atoms, 24 k-points, bands at 33 k-points): 20 s each on 16 vCPUs (Intel Xeon).", "r²SCAN single point with band energies (15 atoms, 24 k-points, bands at 19 k-points): 35 s on 4 vCPUs (Intel Xeon).", "r²SCAN+SOC single point with band energies (15 atoms, 24 k-points, with a search for the band edges over many further k-points): 2.6 min on 16 vCPUs (Intel Xeon).", "Together these used 59 vCPU-minutes."]}}